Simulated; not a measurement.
{"film": "amorphous In–Ga oxide (In:Ga = 1:1)", "defect": "one added H", "method": "Plane-wave PAW DFT in VASP 6.6.1, with the potentials In_d, Ga_d_GW, Zn, O and H, at 450 eV, in a periodic amorphous cell of about 72 metal atoms, made self-consistent at the one k-point (¼, ¼, ¼). Each run begins with a rough one in PBEsol, which in a charged cell gives a BRMIX warning, as it starts from neutral atoms. Every run is a single point at a structure that r²SCAN relaxed in our DFT code, in a cell that a learned potential had quenched. A defect's structure is a minimum from a search about one site. It needn't be the lowest there, nor its charge the stable one. The cell has one defect for about 100 O, and a uniform background cancels any charge. Its O are matched to the perfect film's by the least movement, which also names any vacant site, and a distance from the defect is from the nearest of that site and its H. r²SCAN and LAK are meta-GGAs, and HSE06 is a screened hybrid. A shift is a core electron's binding energy, as XPS sees it, less its element's mean in the perfect cell. An initial-state shift has no hole, and is that of the depth of r²SCAN's 1s level, for the metals too. A shift with the hole comes from the cost in total energy of taking an electron from one atom's O 1s, In 3d, Ga 2p or Zn 2p shell and out of the cell, while the valence electrons relax, without spin, and the atoms and the other core electrons are held. That cost less the 1s level's depth is set against its mean over eight O, or two atoms of that metal, drawn at random from the perfect cell, and the difference is added to the initial-state shift. A defect's cell is aligned with the perfect one on the levels of the half of the atoms that lie furthest from the defect. The atoms described are any hydroxyl's O, the nearest metal to any H on metal and, where electrons are trapped, the nearby metal or pair of metals whose spheres gain most s electrons in r²SCAN. Beside an H, those must also match the metals that hold the electrons in our DFT code. If that leaves no O or no metal, the most changed one is added, which is that within 4 Å whose 1s level the defect moves most, up or down. In, Ga and Zn count as bonded to O within 2.65, 2.35 and 2.5 Å, and to H within 2.45, 2.2 and 2.25, and H to O within 1.3.", "film's_making": "The film is modelled by 8 cubic, periodic and stoichiometric cells of 180 atoms, with no surface and no hydrogen of their own. A learned potential cooled each from a melt, at 10 K/ps from 1,900 to 700 K, at no pressure. r²SCAN relaxed the cells to zero pressure, though a cube keeps a shear stress of about 1 GPa, and aged them: it put a vacancy (neutral, and +2) or a proton at each O, or a hydride beside each metal atom, relaxed, undid that and relaxed again, and kept any form that was over 0.04 eV lower with no O–O or metal–metal bond. A wider search can still find lower ones. A sputtered or ALD film isn't made so, and its structure may differ.", "known_errors": "An initial-state shift can have the wrong sign beside a defect: in our first 450 or so defects, r²SCAN's hole added 0.4 to 1.0 eV at a hydroxyl, and took 0.3 to 1.0 eV from a metal with trapped electrons, 0.2 ± 0.1 from a hydride's metal and 0.1 ± 0.2 from an O beside a vacancy. Beside a charged defect that was alone, with no free carriers, the shifts would be roughly 0.2 eV higher for each positive charge and lower for each negative one, which can be 100% of them, and that isn't added. The few drawn atoms leave the zero of the shifts with a hole unsure by about 0.04 eV, or 8% of a shift of 0.5 eV. In five defects' cells, a cutoff of 600 eV or four k-points moved r²SCAN's shifts by at most 0.01 eV, or 2% of their mean size. Between gases, such shifts were within about 5% of those of PySCF with all electrons, though each metal had only two or three gases. No larger cell was tried, and no second code has repeated a film.", "lab_check": "Against hydroxyls' measured O 1s shifts in eight crystalline hydroxides and oxyhydroxides, r²SCAN's were 14% (0.16 eV) off on average, mostly too small, which passes our bar of 25%. LAK's and HSE06's were 12% off. In amorphous InGaZnO₄, ZnGa₂O₄ and ZnAl₂O₄, seven separations of O 1s from a metal's line, less the same in that metal's own oxide, were 92% (0.23 eV) off in r²SCAN, which misses that bar, though the sources themselves scatter by 0.1 to 0.3 eV. The shifts of metal–metal bonds in GaSe and InSe had the right sign and were 33% too small, but are too few for a test. No shift at a vacancy or a hydride was checked.", "series": "XPS shifts: added H atoms in amorphous In–Ga oxide (In:Ga = 1:1)", "cell": {"name": "cell 3, site 133", "atoms_with_no_defect": "In36 Ga36 O108", "side_Å": 13.2, "film's_density_g/cm³": 6.02}, "charge": "−1", "hydrogen_is": "H on metal", "atoms_within_4_Å_of_the_defect_or_described_below,_by_their_numbers_in_this_cell,_xyz_in_Å": "H 180: 0.00 0.00 0.00; In 24: -0.20 0.93 1.49; O 156: 0.21 -2.40 0.94; Ga 39: 1.84 -2.02 0.27; In 4: -1.28 -2.43 -0.51; O 114: 2.69 -0.50 0.80; O 78: -1.80 2.17 0.60; O 77: 1.60 2.23 0.96; Ga 52: 2.71 1.15 -0.03; O 160: -1.21 0.94 -2.54; O 98: 1.63 -2.03 -1.61; O 104: -1.62 -0.15 2.60; Ga 41: -1.86 2.16 -1.26; O 136: 2.37 1.06 -1.79; O 147: -2.96 -1.37 0.28; O 133: -0.11 2.99 -1.44; In 12: 0.68 1.88 -2.93; O 121: -1.72 -1.99 -2.51; O 74: 0.74 1.41 3.45", "about_this_form": ["This form came from a search for H on metal, which usually isn't the lowest at this charge: in r²SCAN a hydroxyl beside a metal–metal bond is often lower."], "atoms": [{"line": "O 1s of atom 156", "is": "the most changed O within 4 Å", "neighbours_(and_how_many_O_each_metal_has)": "Ga at 1.81 Å (4 O), In at 2.08 Å (5 O), In at 2.20 Å (6 O)", "from_the_defect_Å": 2.58, "in_the_perfect_film": "Ga at 1.86 Å (4 O), In at 2.08 Å (5 O), In at 2.18 Å (5 O)", "moved_from_there_Å": 1.45, "initial-state_shift_in_r²SCAN_eV": -0.43, "of_which_the_change_from_the_perfect_film_eV": -0.39, "shift_with_the_hole_eV": {"r²SCAN": -0.45, "LAK": -0.46, "HSE06": -0.47}}, {"line": "In 3d of atom 24", "is": "the nearest metal to an H on metal", "neighbours": "O at 2.10, 2.21, 2.22 and 2.28 Å; H at 1.77 Å; nearest metal Ga at 3.29 Å", "from_the_defect_Å": 1.77, "in_the_perfect_film": "O at 2.07, 2.16, 2.18, 2.19 and 2.23 Å; nearest metal Ga at 3.37 Å", "moved_from_there_Å": 0.12, "initial-state_shift_in_r²SCAN_eV": -0.11, "of_which_the_change_from_the_perfect_film_eV": -0.18, "shift_with_the_hole_eV": {"r²SCAN": -0.29, "LAK": -0.3, "HSE06": -0.31}}], "other_atoms_within_4_Å": {"columns": "the atom (and its neighbours), its distance from the defect in Å, its initial-state shift in r²SCAN, and the change in that from the perfect film, in eV", "rows": ["Ga 39 (4 O) 2.74 -0.03 -0.06", "In 4 (5 O) 2.80 0.10 -0.05", "O 114 (InGa2) 2.85 -0.06 -0.01", "O 78 (In2Ga) 2.88 -0.23 -0.13", "O 77 (In3Ga) 2.90 -0.17 -0.16", "Ga 52 (4 O) 2.94 0.17 0.00", "O 160 (InGa2) 2.96 -0.14 -0.04", "O 98 (InGa2) 3.06 0.32 0.15", "O 104 (In2Ga) 3.07 -0.84 -0.11", "Ga 41 (5 O) 3.12 -0.17 0.00", "O 136 (In2Ga) 3.16 0.07 0.06", "O 147 (In2Ga) 3.28 -0.06 -0.06", "O 133 (In2Ga) 3.32 -0.64 -0.02", "In 12 (5 O, was 6 O) 3.55 -0.17 0.04", "O 121 (InGa2) 3.63 0.25 -0.06", "O 74 (InGa2) 3.80 -0.30 0.04"]}, "initial-state_shifts_in_r²SCAN_of_the_cell's_108_O": {"mean_change_from_the_perfect_film_of_the_12_within_4_Å_eV": -0.06, "greatest_eV": {"here": 0.76, "at_the_same_sites_in_the_perfect_film": 0.81}, "number_over_+0.8_eV": {"here": 0, "at_the_same_sites_in_the_perfect_film": 1}}, "rough_addition_to_the_shifts_beside_the_defect_if_it_were_alone,_with_no_background_or_free_carriers,_as_a_point_charge_in_the_film's_calculated_static_permittivity_eV": -0.2, "mean_seconds_for_one_hole_on_16_vCPUs,_with_the_last_two_starting_from_r²SCAN's_orbitals": {"the start in PBEsol": 340, "r²SCAN": 500, "LAK": 646, "HSE06": 3430}, "run_times": ["r²SCAN ground state, with core levels and field gradients, in VASP, 2 runs (180 to 181 atoms): 501 to 708 s each on 16 vCPUs (Intel Xeon).", "single points with a core hole in r²SCAN, then LAK, then HSE06, in VASP, 2 runs (181 atoms): 4,479 to 5,357 s each on 16 vCPUs (AMD EPYC, Intel Xeon).", "LAK ground state, with core levels and field gradients, in VASP (181 atoms): 960 s on 16 vCPUs (Intel Xeon).", "HSE06 ground state, with core levels and field gradients, in VASP (181 atoms): 4,509 s on 16 vCPUs (AMD EPYC)."]}